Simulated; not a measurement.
{"formula": "NaLaCl4", "space_group": "C2/c", "property": "orbital make-up of the electronic states", "method": {"name": "r²SCAN+rVV10, with Löwdin's projections of the states", "program": "our DFT code", "known_error": "In our tests on 61 crystals, our DFT code and VASP agreed within 0.05 eV on a centre and 1 point on a share nine times in ten, but another choice of orbitals often changes a share by 10 to 60% of itself, and typically moves a centre by 0.1 eV, or by 0.3 for an early metal's d and 0.7 for a metal's p."}, "notes": ["Our DFT code projects the states on free atoms' orbitals, made orthogonal by Löwdin's method, and our own script averages over energy, so counts and shares are approximate.", "A shell's centre is the mean energy of the middle 80% of its filled states, over all its element's atoms, and its marks are the means around their 10% and 90% points. Its count includes its share of the bonds, so a formally empty shell has one too.", "Energies are from the valence-band top, and states are counted down to −12 eV, or −17 for La 5d and Cl 3p. A shell may have gaps between its marks, so its centre is a mean and needn't be a level. Weight in a distant band can pull a mark far out, and the centre too.", "The shares of the highest filled and the lowest empty state are means over any states that are degenerate with them. Those within 0.3 eV can differ, since a flatter band nearby can outweigh that state.", "The rest of the states lies in shells that aren't named, such as most elements' outer s, or in no orbital, as between the atoms. Most metals' empty p shells aren't projected on, so their neighbours' counts and shares take in part of that weight.", "The d shell of La is wide enough to take in part of the neighbours' states, so its weight in the filled states can be too high.", "The f shell of La is empty in the free atom, so its count is mixed in from other states, and its weight in the filled states depends much on the projection.", "r²SCAN puts the empty f levels of La too low, so their share of the lowest empty states can be too high.", "The remaining notes are on the crystal's structure and ground state.", "The gap of a halide in r²SCAN+rVV10 is typically 25 to 35% too narrow, by our tests."], "values": {"filled_shells": {"La 5d": {"electrons_per_atom": 1.5, "centre_eV": null, "lower_mark_eV": null, "upper_mark_eV": -0.9}, "La 4f": {"electrons_per_atom": 0.2, "centre_eV": -1.01, "lower_mark_eV": -1.9, "upper_mark_eV": -0.3}, "Cl 3p": {"electrons_per_atom": 5.5, "centre_eV": -1.25, "lower_mark_eV": -2.4, "upper_mark_eV": -0.3}}, "shares_within_0.3_eV_of_the_valence_band_top_percent": {"Cl 3p": 97, "La 5d": 1, "La 4f": 1, "the rest": 1}, "shares_within_0.3_eV_of_the_conduction_band_bottom_percent": {"La 4f": 97, "La 5d": 2, "Cl 3p": 1, "the rest": 1}, "shares_of_the_highest_filled_state_percent": {"Cl 3p": 97, "La 4f": 1, "La 5d": 1, "the rest": 1}, "shares_of_the_lowest_empty_state_percent": {"La 4f": 97, "La 5d": 2, "the rest": 1}}, "structure": {"cell": {"a": 8.745, "b": 13.458, "c": 6.764, "beta": 128.67}, "sites": [["Na", "4e", 0, 0.071, 0.25], ["La", "4e", 0, 0.6314, 0.25], ["Cl", "8f", 0.1406, 0.2095, 0.1147], ["Cl", "8f", 0.2203, 0.4634, 0.2469]], "relaxed_in": "r²SCAN+rVV10", "starting_structure": "a calculated one from the Alexandria database"}, "ground_state": {"method": "r²SCAN+rVV10", "program": "our DFT code", "energy_above_hull_meV_per_atom": 26, "magnetic_order": "none"}, "notes_on_the_results": {"notes": ["Part of La 5d lies far down, among the s bands, which pull its lower mark down to −13.3 eV, and can pull its centre too, which comes out at −3.45 eV, so neither is given as a value."]}, "run_times": {"this_property": ["Our DFT code, r²SCAN+rVV10 single point with density of states (12 atoms, 5×5×5 k-mesh, 10×10×10 k-mesh for the density of states): 48 s on 16 vCPUs (Intel Xeon)."]}}